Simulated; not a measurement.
{"formula": "Cu3Au", "space_group": "Pm-3m", "property": "the elastic constants, and the bulk, shear and Young's moduli", "method": {"name": "small strains, starting from the crystal as relaxed in optB86b-vdW", "program": "VASP 6.6.1", "run_in": "optB86b-vdW", "as_run": ["VASP strained the relaxed crystal, in optB86b-vdW."], "in_general": "The cell is strained slightly along each independent direction, its atoms are relaxed, and the elastic constants are read from the stresses, in the ground state's own method and magnetic order. The moduli are Hill's means for a dense polycrystal at 0 K. They say how a perfect crystal gives at first, and nothing of when it yields or breaks. Our DFT code, VASP or ABINIT gives the forces and stresses, and our own scripts fit the constants to them. Outside our DFT code they also relax the atoms, and they correct VASP's stress for its cutoff.", "caveats": ["It also exists as a random alloy. This is the ordered form, which has the same cubic axes."]}, "notes": ["VASP strained the relaxed crystal, in optB86b-vdW."], "values": {"bulk_modulus_in_GPa": 153, "shear_modulus_in_GPa": 49, "Young's_modulus_in_GPa": 132}, "structure": {"cell": {"a": 3.751}, "sites": [["Cu", "3c", 0, 0.5, 0.5], ["Au", "1a", 0, 0, 0]], "relaxed_in": "optB86b-vdW", "starting_structure": "a measured one from the Crystallography Open Database"}, "notes_on_the_results": {"notes": ["Elastic constants in GPa (atoms relaxed under strains of about 2%): C₁₁ = 191, C₁₂ = 134, C₄₄ = 69.9.", "A polycrystal, by Hill's mean: bulk modulus 153 GPa, shear modulus 48.8 GPa, Young's modulus 132 GPa, Poisson's ratio 0.36."]}, "run_times": {"this_calculation": ["The learned potential PET-OMat, finite-difference Hessian to precondition DFT's relaxation, 2 runs (4 atoms): 1 s each on 4 vCPUs (AMD EPYC).", "VASP, optB86b-vdW relaxation in a fixed cell for the elastic constants, 2 runs (4 atoms, 20×20×20 k-mesh, 1 step): 4.8 to 5.5 min each on 16 vCPUs.", "Together these used 2.7 vCPU-hours."]}}